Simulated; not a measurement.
{"formula": "La2RhPd3Al4", "space_group": "P-4m2", "property": "plasma frequency and Fermi velocity", "method": {"name": "r²SCAN", "program": "The DFT code and BoltzTraP2 26.3.1", "known_error": "In our tests on 28 metals, its plasma frequencies missed the measured ones by 13% in the median and were mostly too high, most of all in the magnets Fe and FeSn, at 1.7 and 2.6 times the measured."}, "notes": ["BoltzTraP2 interpolated the bands from 270 irreducible k-points. The sums over the Fermi surface are at 300 K, without spin–orbit coupling. The plasma frequency is Drude's, unscreened. All electrons are taken to have one mean free path λ, which isn't calculated. Correlations that make electrons heavier are left out."], "values": {"plasma_frequency_eV": 3.89, "rms_fermi_velocity_1e5_m_per_s": 3.94, "resistivity_times_mean_free_path_1e-16_ohm_m2": 14.0, "lowest_plasma_frequency_eV": 2.56, "highest_plasma_frequency_eV": 4.4, "resistivity_times_mean_free_path_along_best_axis_1e-16_ohm_m2": 10.9, "resistivity_times_mean_free_path_along_worst_axis_1e-16_ohm_m2": 34.0}, "structure": {"cell": {"a": 4.35, "c": 10.263}, "sites": [["La", "2g", 0, 0.5, 0.2465], ["Rh", "1a", 0, 0, 0], ["Pd", "1b", 0.5, 0.5, 0], ["Pd", "2g", 0, 0.5, 0.6314], ["Al", "1c", 0.5, 0.5, 0.5], ["Al", "1d", 0, 0, 0.5], ["Al", "2g", 0, 0.5, 0.88]], "relaxed_in": "r²SCAN", "starting_structure": "a calculated one from the Alexandria database"}, "ground_state": {"method": "r²SCAN", "program": "dft", "energy_above_hull_meV_per_atom": 37, "magnetic_order": "none"}, "notes_on_the_results": {"notes": ["The plasma frequency is 4.40 eV in the ab plane and 2.56 along c, with a root mean square of 3.89. On their own k-mesh, these sums have 0.73 states per eV and atom at the Fermi level.", "The resistivity times λ is 10.9 × 10⁻¹⁶ Ω m² in the ab plane and 34.0 along c, with a harmonic mean of 14.0."]}, "run_times": {"this_property": ["r²SCAN single point with band energies (10 atoms, 256 k-points, bands at 50 k-points): 14 s on 4 vCPUs (AMD EPYC).", "r²SCAN single point with band energies, 4 runs (10 atoms, 256 k-points): from 12 s (bands at 115 k-points) to 21 s (bands at 320 k-points) on 16 vCPUs (AMD EPYC), summing to 68 s.", "BoltzTraP2, band interpolation and Boltzmann transport, 3 runs (10 atoms, 10 bands): from 5 s (115 irreducible k-points) to 6 s (270 irreducible k-points) on 4 vCPUs (AMD EPYC), summing to 17 s.", "Together these used 20 vCPU-minutes."]}}